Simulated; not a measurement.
{"formula": "SrCl2", "space_group": "Fm-3m", "property": "the optical frequencies, with the atoms that move in each", "method": {"name": "lattice dynamics at Γ, starting from the crystal as relaxed in BLYP", "program": "our DFT code", "run_in": "BLYP", "as_run": ["Our DFT code calculated the vibrations at Γ by perturbation theory in BLYP, for the relaxed crystal."], "in_general": "The harmonic frequencies at the zone centre of the primitive cell are calculated in the ground state's own method and magnetic order, for a metal or an insulator. They leave out the longitudinal shift, anharmonicity and the rest of the zone, so they can't show that a crystal is stable. Against 15 or more crystals' measurements, r²SCAN's and HSE06's highest frequency was typically 2 or 3% off, more if soft. Our DFT code gives the force constants, or VASP the forces on displaced atoms, from which our own scripts take them. The scripts impose the crystal's symmetry and the acoustic sum rule, and find the modes."}, "notes": ["Our DFT code calculated the vibrations at Γ by perturbation theory in BLYP, for the relaxed crystal."], "values": {"lowest_optical_vibration_at_Γ_in_cm⁻¹": 116, "highest_vibration_at_Γ_without_the_longitudinal_shift_in_cm⁻¹": 166}, "structure": {"cell": {"a": 7.148}, "sites": [["Sr", "4a", 0, 0, 0], ["Cl", "8c", 0.25, 0.25, 0.25]], "relaxed_in": "BLYP", "starting_structure": "a measured one from the Crystallography Open Database"}, "notes_on_the_results": {"notes": ["Optical vibrations at Γ in cm⁻¹, each with the element that has the largest share of its kinetic energy: 116 (×3, 55% Cl), 166 (×3, 100% Cl). In a polar crystal these are the transverse frequencies.", "Each element's frequency in cm⁻¹, if one of its atoms moved in every primitive cell, all in step, with the other atoms held, as a root mean square over sites and directions: Sr 78 and Cl 132. The root mean square of all the frequencies at Γ, with the three acoustic ones as zero, is 117 cm⁻¹."]}, "run_times": {"this_calculation": ["Our DFT code, BLYP DFPT Γ-point phonons with their ground state (3 atoms, 5×5×5 k-mesh): 8 s on 4 vCPUs (Intel Xeon)."]}}